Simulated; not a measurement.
{"film": "amorphous InGaZnO₄ of low density (4.75 g/cm³)", "defect": "one H in an oxygen vacancy", "method": "Plane-wave PAW DFT in VASP 6.6.1, with the potentials In_d, Ga_d_GW, Zn, O and H, at 450 eV, in a periodic amorphous cell of about 72 metal atoms, made self-consistent at the one k-point (¼, ¼, ¼). Each run begins with a rough one in PBEsol, which in a charged cell gives a BRMIX warning, as it starts from neutral atoms. Every run is a single point at a structure that r²SCAN relaxed in our DFT code, in a cell that a learned potential had quenched. A defect's structure is a minimum from a search about one site. It needn't be the lowest there, nor its charge the stable one. The cell has one defect for about 100 O, and a uniform background cancels any charge. Its O are matched to the perfect film's by the least movement, which also names any vacant site, and a distance from the defect is from the nearest of that site and its H. r²SCAN and LAK are meta-GGAs, and HSE06 is a screened hybrid. A quadrupole coupling, as NMR sees it, is C_Q = eQV_zz/h, where V_zz is the largest principal value in size of the electric field gradient at the nucleus, with the atoms at rest and no spin. η is that tensor's asymmetry, from 0 to 1, and near 1 the sign of C_Q means little. Q is 2.85783 for ²H, −25.58 for ¹⁷O, 772 for ¹¹⁵In, 107 for ⁷¹Ga and 122 for ⁶⁷Zn, in mb (Pyykkö, Mol. Phys. 116, 1328, 2018), the last good to 8%. The cores are frozen, so their polarisation is left out. The atoms described are any H, any hydroxyl's O, the nearest metal to any H on metal and, where electrons are trapped, the nearby metal or pair of metals whose spheres gain most s electrons in r²SCAN. Beside an H, those must also match the metals that hold the electrons in our DFT code. If that leaves no O or no metal, the most changed one is added, which is that within 4 Å whose 1s level the defect moves most, up or down. In, Ga and Zn count as bonded to O within 2.65, 2.35 and 2.5 Å, and to H within 2.45, 2.2 and 2.25, and H to O within 1.3.", "film's_making": "The film is modelled by 8 cubic, periodic and stoichiometric cells of 168 atoms, with no surface and no hydrogen of their own. A learned potential cooled each from a melt, at 10 K/ps from 1,900 to 700 K, in a swollen box that it then released, which left it less dense, with wider voids. r²SCAN relaxed the cells to zero pressure, though a cube keeps a shear stress of about 1 GPa, and aged them: it put a vacancy (neutral, and +2) or a proton at each O, or a hydride beside each metal atom, relaxed, undid that and relaxed again, and kept any form that was over 0.04 eV lower with no O–O or metal–metal bond. A wider search can still find lower ones. A sputtered or ALD film isn't made so, and its structure may differ.", "known_errors": "Against PySCF's r²SCAN with all electrons in 11 small molecules, the gradients at In, Ga and Zn were on average 10 to 12% too small with the usual potentials, and 2 to 4% with semicore ones, which free the next s and p shells. With either they were about 4% too small at O, and 3% too large at H. In four cells of amorphous InGaZnO₄, semicore potentials raised In's by 10%, Ga's by 9% and Zn's by 4%. No value here is corrected for that. In five defects' cells with the usual potentials, a cutoff of 600 eV or four k-points moved an element's in r²SCAN by under 1% on average. No larger cell was tried, and no second code has repeated a film.", "lab_check": "Against seven measured couplings of Zn, Ga and O in crystalline oxides and hydroxides, r²SCAN's median miss was 20%, which misses our bar of 15%, LAK's 20% and HSE06's 18%. r²SCAN's were 20 to 26% too small at three Ga, 43% at the one Zn, and up to 17% too large at three O. With semicore potentials, which we tried afterwards, its median miss was 18%. We found none at In or H, or in a film.", "series": "Quadrupole couplings: single H atoms in oxygen vacancies in amorphous InGaZnO₄ of low density (4.75 g/cm³)", "cell": {"name": "cell 6, site 164", "atoms_with_no_defect": "In24 Ga24 Zn24 O96", "side_Å": 13.84, "film's_density_g/cm³": 4.75}, "charge": "+1", "hydrogen_is": "H on metal", "metals_about_the_vacant_site_in_the_perfect_film": "In3", "atoms_within_4_Å_of_the_defect_or_described_below,_by_their_numbers_in_this_cell,_xyz_in_Å": "the vacant site: -0.11 -0.15 0.01; H 167: 0.00 0.00 0.00; In 17: 0.34 -0.80 1.88; In 20: 0.95 1.61 -0.79; In 16: -2.14 0.75 0.61; O 144: -1.11 2.36 -0.42; O 125: -1.09 0.71 2.37; O 155: 2.47 0.18 1.20; O 112: -0.40 -2.89 -0.90; O 157: -1.35 -2.14 1.95; O 138: 0.17 1.48 -2.80; O 114: 1.62 -2.43 1.43; Ga 39: 1.41 -3.00 -0.28; O 122: 2.61 0.75 -1.81; O 103: -3.43 -0.29 -0.58; O 161: -1.03 -1.16 -3.08; O 74: 1.72 2.85 0.75; Zn 56: 0.58 -0.34 -3.56; O 118: 2.64 -2.18 -1.39; In 7: 3.72 -0.46 -0.50; In 13: -1.72 -3.58 0.53; Ga 46: -1.01 -2.97 -2.68", "nuclei": [{"nucleus": "²H of atom 167", "is": "an H on metal", "neighbours_(and_how_many_O_each_metal_has)": "In at 2.03 Å (5 O), In at 2.07 Å (5 O), In at 2.35 Å (4 O); nearest O at 2.64 and 2.70 Å", "C_Q_MHz": {"r²SCAN": 0.028, "LAK": 0.03, "HSE06": 0.029}, "η": {"r²SCAN": 0.45, "LAK": 0.45, "HSE06": 0.45}}, {"nucleus": "¹⁷O of atom 125", "is": "the most changed O within 4 Å", "neighbours_(and_how_many_O_each_metal_has)": "Zn at 1.94 Å (4 O), In at 2.05 Å (4 O), In at 2.14 Å (5 O)", "from_the_defect_Å": 2.69, "in_the_perfect_film": "Zn at 1.91 Å (4 O), In at 2.10 Å (5 O), In at 2.19 Å (6 O)", "moved_from_there_Å": 0.32, "in_the_perfect_film_in_r²SCAN": {"C_Q_MHz": 4.11, "η": 0.65}, "C_Q_MHz": {"r²SCAN": 5.66, "LAK": 5.17, "HSE06": 5.98}, "η": {"r²SCAN": 0.42, "LAK": 0.46, "HSE06": 0.41}}, {"nucleus": "¹¹⁵In of atom 20", "is": "the nearest metal to an H on metal", "neighbours": "O at 2.12, 2.13, 2.16, 2.22 and 2.54 Å; H at 2.03 Å; nearest metal Zn at 3.00 Å", "from_the_defect_Å": 2.03, "in_the_perfect_film": "O at 2.08, 2.15, 2.15, 2.19 and 2.24 Å; nearest metal Zn at 3.07 Å", "moved_from_there_Å": 0.14, "in_the_perfect_film_in_r²SCAN": {"C_Q_MHz": 141, "η": 0.55}, "C_Q_MHz": {"r²SCAN": 234, "LAK": 232, "HSE06": 246}, "η": {"r²SCAN": 0.34, "LAK": 0.35, "HSE06": 0.35}}], "other_atoms_within_4_Å": {"columns": "the atom (and its neighbours), its distance from the defect in Å, C_Q in MHz in the perfect film in r²SCAN, the same here in r²SCAN, LAK and HSE06, and η here in r²SCAN", "rows": ["In 17 (5 O and 1 H, was 6 O) 2.03 -212 207 204 219 0.85", "In 16 (4 O and 1 H, was 5 O) 2.29 -257 -392 -388 -419 0.76", "O 144 (In3Zn) 2.64 1.86 -1.89 -1.86 -1.98 0.87", "O 155 (In3Ga) 2.75 1.33 -0.60 -0.55 -0.65 0.77", "O 112 (InGa2) 2.91 6.75 6.07 5.65 6.28 0.05", "O 157 (In3) 3.05 5.92 5.80 5.32 6.08 0.08", "O 138 (In3Zn) 3.17 2.74 2.65 2.54 2.70 0.42", "O 114 (In2Ga) 3.20 -4.36 4.63 4.32 4.80 0.66", "Ga 39 (4 O) 3.25 17.9 17.9 17.8 18.6 0.71", "O 122 (In2Zn2) 3.27 -2.79 -3.04 -2.90 -3.12 0.55", "O 103 (In3) 3.37 5.31 5.68 5.19 6.01 0.75", "O 161 (Ga2Zn) 3.38 5.96 5.68 5.27 5.85 0.33", "O 74 (In2Ga) 3.41 5.33 5.44 4.99 5.71 0.61", "Zn 56 (3 O) 3.62 50.7 50.4 51.0 51.2 0.71", "O 118 (InGaZn) 3.69 3.83 3.82 3.54 3.94 0.66", "In 7 (6 O) 3.78 242 -243 -241 -255 0.81", "In 13 (4 O) 3.83 -100 -118 -115 -125 0.70", "Ga 46 (4 O) 4.00 9.6 11.3 11.3 11.9 0.65"]}, "run_times": ["r²SCAN ground state, with core levels and field gradients, in VASP, 2 runs (168 atoms): 745 to 1,453 s each on 16 vCPUs (Intel Xeon).", "LAK ground state, with core levels and field gradients, in VASP (168 atoms): 678 s on 16 vCPUs (Intel Xeon).", "HSE06 ground state, with core levels and field gradients, in VASP (168 atoms): 3,353 s on 16 vCPUs (AMD EPYC)."]}